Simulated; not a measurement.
{"series": "The ions of MMe5, in the gas", "what_changes": "the central atom, M", "about": "These values are gathered from the members' own records, and the series may have further members that aren't given here. A pair of members is compared in the methods that have both. The methods disagree on it if two put it in opposite orders, each by more than any stated margin, and it's otherwise too close to tell if one is within that margin. Signs are counted likewise. A percentage is null where the mean size is within the margin. Agreement between methods doesn't show that they're right.", "quantities": [{"quantity": "the vertical ionisation energy, in eV", "methods_and_checks": ["Single points in PySCF, in a triple-zeta basis with diffuse functions (quadruple zeta for CCSD(T)), on ωB97X-D3(BJ) structures, with a shared spin–orbit shift and, unless the value is vertical, zero-point energy. A member may never have been made. The check that follows covers only the members that are marked as within it. On 24 measured vertical ionisation energies of transition metals' compounds (d⁰ and d¹⁰ halides and oxides, metallocenes and two carbonyls), ωB97M-V is off by a mean of 0.22 eV (2.3%), which passes the limit of 5% that was set beforehand, as do its trends."], "members": [{"member": "NbMe5", "ωB97M-V": 9.01, "PBE0-D3(BJ)": 8.73, "r²SCAN-D4": 8.56, "B2GP-PLYP-D3(BJ)": 8.93, "CCSD(T)": 9.03}, {"member": "TaMe5", "ωB97M-V": 8.96, "PBE0-D3(BJ)": 8.65, "r²SCAN-D4": 8.46, "B2GP-PLYP-D3(BJ)": 8.84, "CCSD(T)": 8.99}, {"member": "MoMe5", "ωB97M-V": 7.14, "PBE0-D3(BJ)": 7.06, "r²SCAN-D4": 6.94, "B2GP-PLYP-D3(BJ)": 6.98, "CCSD(T)": 7.11}, {"member": "WMe5", "ωB97M-V": 6.74, "PBE0-D3(BJ)": 6.61, "r²SCAN-D4": 6.5, "B2GP-PLYP-D3(BJ)": 6.59, "CCSD(T)": 6.72}], "agreement": {"margin": 0.05, "all methods": {"on_each_member's_sign": {"agree": 4, "disagree": 0}, "on_each_pair's_order": {"agree": 5, "disagree": 0, "too_close_to_tell": 1}}, "PBE0-D3(BJ) against ωB97M-V": {"on_each_member's_sign": {"agree": 4, "disagree": 0}, "on_each_pair's_order": {"agree": 5, "disagree": 0, "too_close_to_tell": 1}, "mean_difference": -0.2, "mean_absolute_difference_as_percent_of_the_mean_size": 2.5, "mean_absolute_difference_in_changes_between_members_as_percent_of_their_mean_size": 9.7}, "r²SCAN-D4 against ωB97M-V": {"on_each_member's_sign": {"agree": 4, "disagree": 0}, "on_each_pair's_order": {"agree": 5, "disagree": 0, "too_close_to_tell": 1}, "mean_difference": -0.347, "mean_absolute_difference_as_percent_of_the_mean_size": 4.4, "mean_absolute_difference_in_changes_between_members_as_percent_of_their_mean_size": 12.9}, "B2GP-PLYP-D3(BJ) against ωB97M-V": {"on_each_member's_sign": {"agree": 4, "disagree": 0}, "on_each_pair's_order": {"agree": 5, "disagree": 0, "too_close_to_tell": 1}, "mean_difference": -0.128, "mean_absolute_difference_as_percent_of_the_mean_size": 1.6, "mean_absolute_difference_in_changes_between_members_as_percent_of_their_mean_size": 3.1}, "CCSD(T) against ωB97M-V": {"on_each_member's_sign": {"agree": 4, "disagree": 0}, "on_each_pair's_order": {"agree": 5, "disagree": 0, "too_close_to_tell": 1}, "mean_difference": 0.0, "mean_absolute_difference_as_percent_of_the_mean_size": 0.3, "mean_absolute_difference_in_changes_between_members_as_percent_of_their_mean_size": 2.5}}}, {"quantity": "the adiabatic ionisation energy, in eV", "methods_and_checks": ["Single points in PySCF, in a triple-zeta basis with diffuse functions (quadruple zeta for CCSD(T)), on ωB97X-D3(BJ) structures, with a shared spin–orbit shift and, unless the value is vertical, zero-point energy. A member may never have been made. Each ion has the lowest form that any start reached. Other isomers weren't searched for, and may lie lower. The check that follows covers only the members that are marked as within it. On 23 measured adiabatic ionisation energies of transition metals' compounds (small oxides, carbonyls, Cp compounds and three monofluorides), ωB97M-V is off by a mean of 0.22 eV (2.9%), which passes the limit of 5% that was set beforehand, as do its trends."], "members": [{"member": "NbMe5", "ωB97M-V": 7.84, "PBE0-D3(BJ)": 7.71, "r²SCAN-D4": 7.6, "B2GP-PLYP-D3(BJ)": 7.81, "CCSD(T)": 7.96}, {"member": "TaMe5", "note": "TaMe5⁺ has 1 stretched or broken C–H bond (2.56 Å) and 1 new C–H contact at a bonding distance (1.11 Å). So this value isn't comparable with an intact ion's.", "ωB97M-V": 7.64, "PBE0-D3(BJ)": 7.51, "r²SCAN-D4": 7.4, "B2GP-PLYP-D3(BJ)": 7.6, "CCSD(T)": 7.75}, {"member": "MoMe5", "note": "MoMe5⁺ has 1 new Mo–H contact at a bonding distance (2.04 Å) and 1 new C–C contact at a bonding distance (1.53 Å). So this value isn't comparable with an intact ion's.", "ωB97M-V": 6.43, "PBE0-D3(BJ)": 6.39, "r²SCAN-D4": 6.54, "B2GP-PLYP-D3(BJ)": 6.63, "CCSD(T)": 6.7}, {"member": "WMe5", "ωB97M-V": 6.59, "PBE0-D3(BJ)": 6.45, "r²SCAN-D4": 6.36, "B2GP-PLYP-D3(BJ)": 6.46, "CCSD(T)": 6.62}], "agreement": {"margin": 0.05, "all methods": {"on_each_member's_sign": {"agree": 4, "disagree": 0}, "on_each_pair's_order": {"agree": 5, "disagree": 1}}, "PBE0-D3(BJ) against ωB97M-V": {"on_each_member's_sign": {"agree": 4, "disagree": 0}, "on_each_pair's_order": {"agree": 6, "disagree": 0}, "mean_difference": -0.11, "mean_absolute_difference_as_percent_of_the_mean_size": 1.5, "mean_absolute_difference_in_changes_between_members_as_percent_of_their_mean_size": 5.7}, "r²SCAN-D4 against ωB97M-V": {"on_each_member's_sign": {"agree": 4, "disagree": 0}, "on_each_pair's_order": {"agree": 5, "disagree": 1}, "mean_difference": -0.15, "mean_absolute_difference_as_percent_of_the_mean_size": 2.9, "mean_absolute_difference_in_changes_between_members_as_percent_of_their_mean_size": 20.1}, "B2GP-PLYP-D3(BJ) against ωB97M-V": {"on_each_member's_sign": {"agree": 4, "disagree": 0}, "on_each_pair's_order": {"agree": 5, "disagree": 1}, "mean_difference": 0.0, "mean_absolute_difference_as_percent_of_the_mean_size": 1.4, "mean_absolute_difference_in_changes_between_members_as_percent_of_their_mean_size": 18.9}, "CCSD(T) against ωB97M-V": {"on_each_member's_sign": {"agree": 4, "disagree": 0}, "on_each_pair's_order": {"agree": 5, "disagree": 1}, "mean_difference": 0.133, "mean_absolute_difference_as_percent_of_the_mean_size": 1.9, "mean_absolute_difference_in_changes_between_members_as_percent_of_their_mean_size": 13.8}}}, {"quantity": "the adiabatic electron affinity, in eV", "methods_and_checks": ["Single points in PySCF, in a triple-zeta basis with diffuse functions (quadruple zeta for CCSD(T)), on ωB97X-D3(BJ) structures, with a shared spin–orbit shift and, unless the value is vertical, zero-point energy. A member may never have been made. Each ion has the lowest form that any start reached. Other isomers weren't searched for, and may lie lower. The check that follows covers only the members that are marked as within it. On 36 measured adiabatic electron affinities of transition metals' compounds (mostly oxides and carbonyls, with only two halides), ωB97M-V is off by a mean of 0.20 eV (9.8%), which passes the limit of 12% that was set beforehand, as do its trends."], "members": [{"member": "NbMe5", "ωB97M-V": 0.96, "PBE0-D3(BJ)": 0.82, "r²SCAN-D4": 0.75, "B2GP-PLYP-D3(BJ)": 0.81, "CCSD(T)": 0.96}, {"member": "TaMe5", "ωB97M-V": 0.51, "PBE0-D3(BJ)": 0.35, "r²SCAN-D4": 0.29, "B2GP-PLYP-D3(BJ)": 0.36, "CCSD(T)": 0.52}, {"member": "MoMe5", "ωB97M-V": 1.29, "PBE0-D3(BJ)": 1.07, "r²SCAN-D4": 0.97, "B2GP-PLYP-D3(BJ)": 1.03, "CCSD(T)": 1.19}, {"member": "WMe5", "ωB97M-V": 1.02, "PBE0-D3(BJ)": 0.8, "r²SCAN-D4": 0.71, "B2GP-PLYP-D3(BJ)": 0.81, "CCSD(T)": 0.97}], "agreement": {"margin": 0.05, "all methods": {"on_each_member's_sign": {"agree": 4, "disagree": 0}, "on_each_pair's_order": {"agree": 5, "disagree": 0, "too_close_to_tell": 1}}, "PBE0-D3(BJ) against ωB97M-V": {"on_each_member's_sign": {"agree": 4, "disagree": 0}, "on_each_pair's_order": {"agree": 5, "disagree": 0, "too_close_to_tell": 1}, "mean_difference": -0.185, "mean_absolute_difference_as_percent_of_the_mean_size": 19.6, "mean_absolute_difference_in_changes_between_members_as_percent_of_their_mean_size": 12.5}, "r²SCAN-D4 against ωB97M-V": {"on_each_member's_sign": {"agree": 4, "disagree": 0}, "on_each_pair's_order": {"agree": 5, "disagree": 0, "too_close_to_tell": 1}, "mean_difference": -0.265, "mean_absolute_difference_as_percent_of_the_mean_size": 28.0, "mean_absolute_difference_in_changes_between_members_as_percent_of_their_mean_size": 17.5}, "B2GP-PLYP-D3(BJ) against ωB97M-V": {"on_each_member's_sign": {"agree": 4, "disagree": 0}, "on_each_pair's_order": {"agree": 5, "disagree": 0, "too_close_to_tell": 1}, "mean_difference": -0.192, "mean_absolute_difference_as_percent_of_the_mean_size": 20.4, "mean_absolute_difference_in_changes_between_members_as_percent_of_their_mean_size": 16.3}, "CCSD(T) against ωB97M-V": {"on_each_member's_sign": {"agree": 4, "disagree": 0}, "on_each_pair's_order": {"agree": 5, "disagree": 0, "too_close_to_tell": 1}, "mean_difference": -0.035, "mean_absolute_difference_as_percent_of_the_mean_size": 4.2, "mean_absolute_difference_in_changes_between_members_as_percent_of_their_mean_size": 15.8}}}, {"quantity": "the peak of the total cross section for ionisation by electrons, in Å²", "methods_and_checks": ["The binary-encounter-Bethe (BEB) model, on PySCF's Hartree–Fock orbitals with its threshold moved to DFT's ionisation energy, or on G₀W₀'s levels from ωB97X-D3(BJ). Both have core potentials beyond Ne. On 1 measured peak cross section of a transition metal's compound, BEB on Hartree–Fock's levels is off by 0.30 Å² (2.0%), but that is too few to judge."], "members": [{"member": "NbMe5", "BEB on Hartree–Fock's levels": 20.6, "BEB on G₀W₀'s levels": 23.3}, {"member": "TaMe5", "BEB on Hartree–Fock's levels": 20.6, "BEB on G₀W₀'s levels": 23.0}, {"member": "MoMe5", "BEB on Hartree–Fock's levels": 20.7, "BEB on G₀W₀'s levels": 24.0}, {"member": "WMe5", "BEB on Hartree–Fock's levels": 20.8, "BEB on G₀W₀'s levels": 24.1}], "agreement": {"BEB on G₀W₀'s levels against BEB on Hartree–Fock's levels": {"on_each_member's_sign": {"agree": 4, "disagree": 0}, "on_each_pair's_order": {"agree": 5, "disagree": 0, "too_close_to_tell": 1}, "mean_difference": 2.92, "mean_absolute_difference_as_percent_of_the_mean_size": 14.1, "mean_absolute_difference_in_changes_between_members_as_percent_of_their_mean_size": 471.4}}}, {"quantity": "the mean static electronic polarisability, in Å³", "methods_and_checks": ["ωB97M-V without its VV10 term, in PySCF, with all electrons in x2c-TZVPPall and diffuse functions. The polarisability is the electronic part alone, from the dipole in small static fields. The check that follows covers only the members that are marked as within it. On 16 measured polarisabilities (of hydrides, halides, three metallocenes and OsO4), ωB97M-V is off by a mean of 0.31 Å³ (3.6%), which passes the limit of 6% that was set beforehand, as do its trends."], "members": [{"member": "NbMe5", "ωB97M-V": 17.8}, {"member": "TaMe5", "ωB97M-V": 17.2}, {"member": "MoMe5", "ωB97M-V": 17.7}, {"member": "WMe5", "ωB97M-V": 17.3}]}]}